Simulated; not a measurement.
{"formula": "SrMg3SiN4", "space_group": "I4_1/a", "property": "dielectric response", "method": {"name": "r²SCAN perturbation theory, at 0 K", "program": "dft", "known_error": "In our tests against measurements, in r²SCAN, electronic permittivities of main-group and closed-shell compounds were typically 4% too high (65 crystals), and static ones under 20 were 4% off (85, mostly measured at room temperature)."}, "notes": ["The indices and the reflectance, at normal incidence, hold well below the gap and above the vibrations, and the polarisability is by Clausius and Mossotti's relation. A single permittivity is a mean over directions, and the single index and the reflectance follow from the mean electronic permittivity. The principal indices are listed lowest first, and the birefringence is their spread.", "Tensors have x along a and y in the plane of a and b, and a Born tensor is that of the atom at its site's listed position, with a row for each direction of the field. An element's sites are numbered in the structure's order.", "The listed frequencies are harmonic, at Γ and transverse, with each degenerate set given once. Stability away from Γ wasn't calculated.", "The remaining notes are on the crystal's structure and ground state.", "The gap in r²SCAN is typically 20 to 30% too narrow, by our tests."], "values": {"static_permittivity": 17.0, "electronic_permittivity": 4.66, "ionic_permittivity": 12.3, "refractive_index": 2.16, "principal_refractive_indices": [2.118, 2.179, 2.179], "birefringence": 0.061, "reflectance_below_the_gap": 0.135, "electronic_polarisability_Å3_per_formula_unit": 14.7, "static_permittivity_tensor": [[17.1, 0, 0], [0, 17.1, 0], [0, 0, 16.7]], "electronic_permittivity_tensor": [[4.75, 0, 0], [0, 4.75, 0], [0, 0, 4.49]], "born_charges_e": [{"site": "Sr", "mean": 2.6, "tensor": [[2.72, -0.03, -0.1], [-0.06, 2.62, -0.11], [-0.04, -0.15, 2.47]]}, {"site": "Mg1", "mean": 1.8, "tensor": [[1.76, 0.03, -0.09], [0.08, 1.93, -0.24], [0, -0.3, 1.7]]}, {"site": "Mg2", "mean": 1.76, "tensor": [[1.69, -0.15, -0.08], [-0.1, 1.77, 0.17], [0, 0.22, 1.84]]}, {"site": "Mg3", "mean": 1.9, "tensor": [[1.88, 0.19, 0.13], [0.08, 1.97, 0.12], [-0.06, 0.08, 1.83]]}, {"site": "Si", "mean": 2.75, "tensor": [[2.71, -0.12, -0.02], [0.08, 2.67, -0.15], [0.01, 0.01, 2.88]]}, {"site": "N1", "mean": -2.68, "tensor": [[-2.62, -0.01, -0.45], [-0.16, -2.44, -0.19], [-0.35, -0.1, -2.99]]}, {"site": "N2", "mean": -2.69, "tensor": [[-2.74, -0.11, 0.48], [-0.09, -2.35, 0.06], [0.45, 0, -2.99]]}, {"site": "N3", "mean": -2.68, "tensor": [[-2.43, -0.34, -0.02], [-0.46, -3.23, -0.05], [0.12, -0.02, -2.37]]}, {"site": "N4", "mean": -2.76, "tensor": [[-2.74, -0.63, 0.02], [-0.53, -3.16, 0.05], [-0.04, 0.1, -2.37]]}], "infrared_active_frequencies_cm-1": [55, 91, 115, 123, 126, 157, 161, 170, 176, 186, 200, 211, 228, 238, 254, 255, 281, 309, 321, 333, 337, 342, 363, 367, 382, 393, 407, 420, 444, 455, 477, 481, 494, 497, 503, 519, 547, 564, 576, 580, 592, 604, 618, 626, 729, 736, 746, 752, 764, 765, 824, 824], "permittivity_that_each_adds": [2.34, 1.5, 0.27, 1.51, 0.2, 0.85, 0.03, 0.04, 0.17, 0.01, 0.23, 0.12, 0.01, 0.25, 0.0, 1.72, 0.08, 0.0, 0.02, 0.0, 0.05, 0.01, 0.06, 0.0, 0.02, 0.01, 0.05, 0.02, 0.07, 0.29, 0.03, 0.25, 0.14, 0.09, 0.14, 0.05, 0.03, 0.24, 0.04, 0.17, 0.01, 0.22, 0.01, 0.05, 0.0, 0.33, 0.2, 0.22, 0.07, 0.03, 0.04, 0.0], "other_optical_frequencies_cm-1": [49, 91, 93, 95, 100, 113, 116, 123, 129, 145, 156, 161, 164, 169, 184, 184, 190, 194, 197, 204, 207, 211, 218, 250, 251, 258, 261, 263, 269, 269, 276, 276, 286, 293, 301, 307, 307, 311, 314, 318, 326, 327, 330, 331, 339, 346, 347, 353, 355, 363, 372, 383, 387, 389, 394, 397, 405, 412, 412, 415, 439, 440, 442, 454, 463, 464, 465, 478, 487, 490, 495, 503, 510, 511, 523, 526, 540, 543, 546, 554, 561, 561, 567, 568, 595, 603, 611, 618, 624, 633, 636, 637, 724, 730, 731, 738, 755, 759, 771, 781, 797, 801, 809, 821, 832, 839, 842, 847], "highest_polar_longitudinal_frequency_cm-1": 861}, "structure": {"origin_choice": 2, "cell": {"a": 11.519, "c": 13.543}, "sites": [["Sr", "16f", 0.2393, 0.0113, 0.3248], ["Mg", "16f", 0.0032, 0.3898, 0.8204], ["Mg", "16f", 0.0213, 0.4104, 0.5604], ["Mg", "16f", 0.0264, 0.4044, 0.0621], ["Si", "16f", 0.0358, 0.427, 0.3064], ["N", "16f", 0.0436, 0.096, 0.4171], ["N", "16f", 0.0531, 0.0767, 0.2001], ["N", "16f", 0.0804, 0.0749, 0.6856], ["N", "16f", 0.0934, 0.086, 0.9485]], "relaxed_in": "r²SCAN", "starting_structure": "a measured one from the Crystallography Open Database"}, "ground_state": {"method": "r²SCAN", "program": "dft", "energy_above_hull_meV_per_atom": 0, "magnetic_order": "none"}, "notes_on_the_results": {"notes": ["Of the 12.3 that the ions add to the mean permittivity, 2.34 comes from the vibration at 55 cm⁻¹ (kinetic energy 78% Sr), 1.72 from that at 255 cm⁻¹ (58% Mg and 29% N) and 1.51 from that at 123 cm⁻¹ (83% Sr). The polar vibrations' mean frequency, weighted by what each adds and taken over inverse squares, is 103 cm⁻¹.", "The lowest optical vibration's kinetic energy is 94% Sr, and the highest one's 71% N and 25% Si.", "The structure's symmetry forbids piezoelectricity."]}, "run_times": {"this_property": ["r²SCAN DFPT Γ-point phonons, permittivity and Born charges with their ground state (72 atoms, 16 k-points, further k-points of its own for the field's response): 5.7 min on 16 vCPUs (AMD EPYC)."]}}